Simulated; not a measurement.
{"formula": "BaMgGe", "space_group": "P6_3/mmc", "property": "spin–orbit splittings at the band edges", "method": {"name": "r²SCAN with spin–orbit coupling", "program": "dft", "known_error": "In our tests on 11 semiconductors with no atom heavier than tellurium, r²SCAN's split-off energies were typically 5% under the measured ones (in Carrier and Wei, arXiv:cond-mat/0403409), while its gaps are usually too narrow, and its spin splittings have had only one test against measurement (Sakano et al., arXiv:1205.3005)."}, "notes": ["The bands, and so the gap, were made self-consistent with spin–orbit coupling, with no atom moved.", "The crystal has an inversion, which with time reversal keeps every level twofold, so no band's spins are split."], "caution": "Some of these results are doubtful; see the notes after them.", "structure": {"cell": {"a": 4.722, "c": 9.612}, "sites": [["Ba", "2a", 0, 0, 0], ["Mg", "2c", "1/3", "2/3", 0.25], ["Ge", "2d", "1/3", "2/3", 0.75]], "relaxed_in": "r²SCAN", "starting_structure": "a calculated one from the Alexandria database"}, "values": {"r²SCAN_gap_without_the_coupling_eV": 0.16, "r²SCAN_gap_with_the_coupling_eV": 0.1, "valence_top_at": "Γ", "conduction_bottom_at": "M", "valence_split_off_energy_eV": 0.19, "valence_spin_splitting_meV": 0, "valence_spin_splitting_coefficient_α_eV_Å": 0, "conduction_spin_splitting_meV": 0, "conduction_spin_splitting_coefficient_α_eV_Å": 0}, "ground_state": {"method": "r²SCAN", "program": "dft", "energy_above_hull_meV_per_atom": 89, "magnetic_order": "none"}, "notes_on_the_results": {"notes": ["In so narrow a gap the coupling may have inverted the bands, which this calculation doesn't check.", "Without the coupling, the valence edge at Γ has three levels within 144 meV. With it, the second pair of levels there lies 66 meV lower than the first, and the third 264 meV lower. That fits one threefold level which the crystal field has split, with a split-off energy of 190 meV, though the levels' orbitals weren't examined.", "Without the coupling, the conduction edge isn't a threefold level that lies clear of the other bands, so it gets no split-off energy.", "The remaining notes are on the crystal's structure and ground state.", "The crystal lies 89 meV per atom above another structure of this formula, a measured one (COD 9008328) in space group P4/nmm.", "In r²SCAN, a gap as narrow as this crystal's is often half the real one, or less."]}, "run_times": {"this_property": ["r²SCAN+SOC single point with band energies (6 atoms, 108 k-points, with a search for the band edges over many further k-points): 3 s on 16 vCPUs (AMD EPYC)."]}}